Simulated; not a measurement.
{"formula": "BaBi2CoO2(PO4)2", "space_group": "P2_1/c", "property": "refractive index and optical absorption", "method": {"name": "r²SCAN+U by independent particles, moved to HSE06's gap, without excitons, local fields, phonons or spin–orbit coupling", "program": "dft", "known_error": "We have no test on magnets, and in our tests on 54 other crystals with direct gaps over 1.2 eV, it missed the refractive index measured below the gap by 3% on average."}, "notes": ["In a magnet one shift for all transitions is crude, and those within an ion's own shell, which colour many such crystals, are missing. If p, d or f levels of Bi form a band edge, spin–orbit coupling mixes them, which can brighten a weak or forbidden transition, though not one that parity forbids, and can shrink the spread between polarisations.", "Spin–orbit coupling, which is left out, narrows the band gap by an estimated 0.52 eV, and may move the onsets by as much.", "The onsets share the error of HSE06's gap. In our tests on 44 magnetic insulators of 3d metals, HSE06 missed the measured gap, mostly an edge of absorption, by 0.7 eV on average, and was usually too wide.", "Coordinates of k are in the reciprocal axes of the conventional cell.", "The remaining notes are on the crystal's structure and ground state.", "In our tests on oxides, the gap in r²SCAN with a U missed measured ones by 0.5 eV on average, and was about as often too wide as too narrow.", "With spin–orbit coupling a gap in r²SCAN+U is usually too narrow, so it needn't be nearer the real one than the gap without.", "r²SCAN+U can choose the wrong magnetic order, or give one to a crystal that really has none."], "caution": "The crystal's structure or ground state is in some doubt; see the notes after the results.", "structure": {"cell": {"a": 12.096, "b": 5.46, "c": 13.83, "beta": 105.07}, "sites": [["Ba", "4e", 0.1096, 0.1863, 0.3736], ["Bi", "4e", 0.2318, 0.7354, 0.1574], ["Bi", "4e", 0.4672, 0.2088, 0.3211], ["Co", "4e", 0.3592, 0.2448, 0.0725], ["P", "4e", 0.0774, 0.2282, 0.1164], ["P", "4e", 0.3422, 0.7314, 0.4216], ["O", "4e", 0.036, 0.7319, 0.9599], ["O", "4e", 0.0767, 0.5095, 0.6776], ["O", "4e", 0.1021, 0.0578, 0.6946], ["O", "4e", 0.1805, 0.2145, 0.0696], ["O", "4e", 0.2591, 0.684, 0.8212], ["O", "4e", 0.3166, 0.0371, 0.9423], ["O", "4e", 0.3185, 0.597, 0.0028], ["O", "4e", 0.3883, 0.0266, 0.7003], ["O", "4e", 0.3941, 0.5242, 0.6842], ["O", "4e", 0.4657, 0.7386, 0.9147]], "relaxed_in": "r²SCAN+U (U = 2.3 eV on Co)", "starting_structure": "a calculated one from the Open Quantum Materials Database"}, "values": {"refractive_index_at_long_wavelengths": 1.94, "electronic_permittivity": 3.77, "refractive_index_at_589_nm": 1.98, "refractive_index_at_589_nm_by_polarisation": {"at 9° from c": 1.94, "nearly perpendicular to the bc plane": 2.0, "along b": 2.01}, "birefringence_at_long_wavelengths": 0.061, "birefringence_at_589_nm": 0.07, "abbe_number": 33, "onset_of_direct_absorption_at_1_per_μm_eV": 4.34, "onset_above_band_gap_eV": 0.22, "onset_of_direct_absorption_at_10_per_μm_eV": 5.32, "direct_absorption_at_589_nm_per_μm": 0, "efficiency_of_an_ideal_solar_cell_0.5_μm_thick_by_direct_absorption_percent": 0.0}, "ground_state": {"method": "r²SCAN+U", "program": "dft", "energy_above_hull_meV_per_atom": 0, "magnetic_order": "ferromagnetic", "kind_of_order_is_decided_in_this_method": false}, "notes_on_the_results": {"notes": ["Every transition is moved up by 0.74 eV, which makes the least direct gap 4.12 eV, as in HSE06. That is also its band gap.", "The transition across r²SCAN+U's least direct gap, at the zone-boundary point k = (0.5, 0, 0), is forbidden or nearly so: its Kane energy 2|p|²/m is under 0.01 eV. The first transition at that point whose mean Kane energy is 1 eV or more lies 1.22 eV higher.", "Some polarisation reaches 1 per μm at 4.32 eV, and at 4.84 eV all of them do, a spread of 0.51 eV. The first polarisation lies along b and the last at 11° from c, 90° apart. In between, the strongest absorption falls back to 0.89 per μm, at 4.42 eV.", "Up to 11 eV, the mean ε₂, smoothed by 0.1 eV, has a peak of 4.5 at 7.3 eV.", "The remaining notes are on the crystal's structure and ground state.", "The magnetic order is undecided, since the lowest states are too close to rank with confidence.", "The gap depends on the order: in r²SCAN+U and on the same k-points, another state, with opposed spins and no net moment, has a gap that is 0.08 eV wider.", "The ground state's band edges weren't searched for again with spin–orbit coupling, so its gap with that may be too wide."]}, "run_times": {"this_property": ["HSE06 single point with band energies (64 atoms, 8 k-points, bands at 4 k-points, spin-polarised): 4.0 min on 32 vCPUs (AMD EPYC).", "r²SCAN+U single point with independent-particle optics (64 atoms, 48 k-points, 489 bands, k·p interpolation between the k-points, spin-polarised): 4.4 min on 16 vCPUs (AMD EPYC).", "r²SCAN+U single point with independent-particle optics (64 atoms, 48 k-points, 1 k-point for the optics, 139 empty bands, spin-polarised): 4.8 min on 16 vCPUs (AMD EPYC).", "Together these used 4.6 vCPU-hours."]}}